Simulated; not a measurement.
{"formula": "Zn3(BO3)2", "space_group": "P-1", "property": "surface energy and band edges", "of": {"face": "(1 0 0)", "termination": "half a plane of Zn2O4, with Zn at 0.35 Å beneath it as cut"}, "method": {"name": "r²SCAN on a slab, with HSE06 for the band edges that are marked so", "program": "dft", "known_error": "In our tests on ten faces, ionisation energies were on average 0.4 eV off in HSE06 and 0.8 in r²SCAN, and up to 1.1 and 1.7 too low (MgO), and seven faces' affinities 0.3 and 0.4 eV off on average, and up to 0.9 and 1.2; the surface energy is untested."}, "notes": ["The band edges are the crystal's own, and leave out the face's states in the gap.", "The cut leaves half of one plane on each side, and a face that ends in a whole plane can have very different values.", "The cut breaks 9.7 Zn–O (1.93 to 2.00 Å) bonds per nm², for the two new faces together.", "The slab is bare and stoichiometric. A learned potential (PET-OMat) chose its cut and starting positions, from which r²SCAN relaxed it, with its middle held. A reconstruction may have been missed.", "The remaining notes are on the crystal's structure and ground state.", "The gap in r²SCAN is typically 20 to 30% too narrow, by our tests."], "values": {"surface_energy_J_per_m2": 0.89, "ionisation_energy_eV": 7.39, "electron_affinity_eV": 3.92, "ionisation_energy_hse06_eV": 8.29, "electron_affinity_hse06_eV": 3.44, "gap_at_face_eV": 2.89, "filled_surface_states_above_valence_top_eV": 0.58, "tensile_surface_stress_averaged_over_directions_N_per_m": -0.1, "outer_atoms_move_out_from_slab_middle_A": {"Zn": -0.2, "O": {"least": -0.06, "greatest": 0.05}}}, "structure": {"cell": {"a": 6.292, "b": 8.234, "c": 10.016, "alpha": 90.16, "beta": 90.25, "gamma": 73.27}, "sites": [["Zn", "2i", 0.0151, 0.2885, 0.4186], ["Zn", "2i", 0.1083, 0.0665, 0.1566], ["Zn", "2i", 0.2227, 0.1054, 0.6767], ["Zn", "2i", 0.2498, 0.4006, 0.076], ["Zn", "2i", 0.4389, 0.7171, 0.1782], ["Zn", "2i", 0.4806, 0.7221, 0.6605], ["B", "2i", 0.1572, 0.577, 0.326], ["B", "2i", 0.1829, 0.5867, 0.8247], ["B", "2i", 0.3391, 0.9006, 0.9164], ["B", "2i", 0.3354, 0.9324, 0.4131], ["O", "2i", 0.0031, 0.3081, 0.1156], ["O", "2i", 0.0257, 0.7162, 0.3915], ["O", "2i", 0.1691, 0.0088, 0.8442], ["O", "2i", 0.1813, 0.0631, 0.3497], ["O", "2i", 0.2199, 0.5932, 0.1966], ["O", "2i", 0.2288, 0.4225, 0.3894], ["O", "2i", 0.2401, 0.6161, 0.6965], ["O", "2i", 0.3053, 0.4478, 0.8945], ["O", "2i", 0.3296, 0.9042, 0.0535], ["O", "2i", 0.3273, 0.9138, 0.5495], ["O", "2i", 0.4903, 0.2136, 0.1488], ["O", "2i", 0.498, 0.1787, 0.6597]], "relaxed_in": "r²SCAN", "starting_structure": "a calculated one from the Materials Project", "slab": {"atoms": 132, "thickness_A": 18.1, "surface_cell": {"a": 8.23, "b": 10.02, "gamma": 90.2}}}, "ground_state": {"method": "r²SCAN", "program": "dft", "energy_above_hull_meV_per_atom": 25, "magnetic_order": "none"}, "run_times": {"this_property": ["The learned potential PET-OMat, first guess at the structure, which DFT may not use (44 atoms): 19 s on 4 vCPUs (AMD EPYC).", "The learned potential PET-OMat, screening and relaxations of candidate slabs, 4 runs: from 2.8 min (at most 128 atoms, 1 face) to 16 min (at most 200 atoms, 7 faces) on 16 vCPUs (AMD EPYC), summing to 29 min.", "r²SCAN relaxation in a fixed cell (88 atoms, 4 k-points, cell with vacuum, 6 steps): 4 s on one H100 GPU.", "r²SCAN relaxation in a fixed cell (88 atoms, 4 k-points, cell with vacuum, 6 steps): 65 s on 16 vCPUs (Intel Xeon).", "r²SCAN single point, 5 runs: from 15 s (44 atoms, 30 k-points) to 67 s (88 atoms, 6 k-points, cell with vacuum) on 4 vCPUs, summing to 2.7 min.", "r²SCAN relaxation in a fixed cell, 6 runs (cell with vacuum): from 30 s (88 atoms, 6 k-points, 6 steps) to 58 s (132 atoms, 4 k-points, 7 steps) on 16 vCPUs (AMD EPYC), summing to 4.4 min.", "r²SCAN single point, 10 runs (cell with vacuum): from 15 s (88 atoms, 4 k-points) to 49 s (132 atoms, 12 k-points) on 16 vCPUs (AMD EPYC), summing to 5.1 min.", "r²SCAN single point with band energies, 6 runs: from 8 s (44 atoms, 12 k-points, bands at 1 k-point) to 2.0 min (132 atoms, 12 k-points, bands at 20 k-points, cell with vacuum) on 16 vCPUs (AMD EPYC), summing to 6.1 min.", "HSE06 single point with band energies (44 atoms, 12 k-points, bands at 3 k-points): 37 s on 16 vCPUs (AMD EPYC).", "HSE06 single point, 4 runs (88 atoms, 4 k-points, cell with vacuum): 83 s to 1.9 min each on 16 vCPUs (AMD EPYC), summing to 7.0 min.", "Together these used 14 vCPU-hours and 4 s of an H100.", "These runs were for 4 cuts of its faces together."]}}